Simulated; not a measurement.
{"formula": "TbMn2Si2", "space_group": "I4/mmm", "property": "Bader charges", "method": {"name": "r²SCAN, with Bader's analysis of the density", "program": "our DFT code", "known_error": "In our tests on ten compounds of lanthanides with 4f in the core, our DFT code's charge on the lanthanide was 0.03 to 0.08 e higher than VASP's, and no other element's differed by more."}, "notes": ["A Bader charge is not an oxidation state: in a salt it's usually smaller, and in an alloy it also counts how the atoms share the space.", "Our own script averages the atoms' charges, and gives any maximum of the density on a bond between two like atoms of a non-metal or metalloid to those atoms.", "Electrons between the atoms, as in an electride, count as an atom's unless the density has a maximum there.", "The remaining notes are on the crystal's structure and ground state.", "Tb is calculated as trivalent, with its 4f electrons held in the core, so their moment and levels are left out. Its PAW file is pslibrary's, regenerated with an added f projector that was set by agreement with VASP.", "r²SCAN can give a metal moments that are too large, or that the real one lacks, and can choose the wrong order.", "r²SCAN's large moments on Mn made several metals' volumes over 5% too large in our tests."], "caution": "The crystal's structure or ground state is in some doubt; see the notes after the results.", "values": {"mean_charges_e": {"Tb": 1.55, "Mn": 0.28, "Si": -1.05}, "mean_basin_volumes_Å3": {"Tb": 16.6, "Mn": 13.5, "Si": 19.7}}, "structure": {"cell": {"a": 3.967, "c": 10.567}, "sites": [["Tb", "2a", 0, 0, 0], ["Mn", "4d", 0, 0.5, 0.25], ["Si", "4e", 0, 0, 0.3862]], "relaxed_in": "r²SCAN", "starting_structure": "a calculated one from the Materials Project"}, "ground_state": {"method": "r²SCAN", "program": "our DFT code", "energy_above_hull_meV_per_atom": 0, "magnetic_order_without_4f_moments": "antiferromagnetic"}, "notes_on_the_results": {"notes": ["The remaining notes are on the crystal's structure and ground state.", "In its magnetic order, a distortion strains the crystal by up to 0.4% and shifts atoms by up to 0.01 Å, which is averaged out in the structure that is given."]}, "run_times": {"this_property": ["Our DFT code, r²SCAN single point with Bader charges (10 atoms, 600 k-points, spin-polarised): 25 s on 16 vCPUs (AMD EPYC)."]}}